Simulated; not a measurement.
{"material": "amorphous Mg₀.₅Si₀.₅O₁.₀₉N₀.₂₇ on GaN", "family": "amorphous insulators on GaN and silicon carbide", "design": {"channel": "GaN", "host": "Mg", "guest": "Si", "share": 0.5, "nitrogen": 0.2}, "what": "one periodic stack of amorphous Mg₀.₅Si₀.₅O₁.₀₉N₀.₂₇ and GaN(0001), with two interfaces", "formula": "Ga120Mg28H18N136O69Si28", "method": "Quenched from the melt with the learned potential PET-MAD, and partly relaxed in r²SCAN with the channel's inner planes held. The barriers use this stack's line-up, HSE06 edges for the channel, and dielectric-dependent PBE0 edges for the vibrating glass. The channel is two mirrored halves, whose backs are capped with hydrogen and face each other across a gap.", "check_against_measurements": {"summary": "Barriers for holes were compared with 18 photoemission values from three groups, mostly of simple oxides on GaN. A change of insulator within one group's values was 0.63 eV off, against 1.03 eV for predicting no change, but among the metal oxides alone it was hardly better than predicting no change. Barriers for electrons failed the same check (1.6 eV off, no better than no change), and oxynitrides, the interface's own dipole and the other properties are unchecked.", "properties": {"barrier for holes": {"bar": "missed, with an error in a change of 0.63 eV, where 0.5 was allowed and predicting no change gives 1.03", "least_change_taken_as_resolved": "0.65 eV"}}, "failed": {"barrier for electrons": "an error in a change of 1.63 eV, against a bar of 0.50 and 1.60 for predicting no change"}}, "known_limit": "Against 12 measured cases on GaN and SiC, ten of this method's conduction edges were within about 0.8 eV, as often high as low. MgO's was about 3 eV too low, and that of an oxide of Al and Ti 1.5 eV too high. So a change in the barrier for electrons between insulators was no better than predicting none.", "caveats": ["By our own rule, a cell is partly crystallised if its cations' strongest Bragg peak is over half a perfect crystal's. Glassy ones have 0.15 to 0.4 of it, and some lie between.", "The hybrid's gaps of these glasses can miss those of real films by about 2 eV either way. Silica's is 9.9 eV against a measured 8.9 (Afanas'ev and Stesmans, 2000), and MgO's barriers on GaN are 2.3 eV for holes and 0.1 for electrons, against a measured 1.2 and 2.8 (Supardan and colleagues, 2019)."], "why_null": "On GaN, this method put the conduction edge about 3 eV too low for MgO, and 1.5 eV too high for an oxide of Al and Ti, so it gives no barrier for electrons for insulators like those.", "against_photoemission": "This very pair wasn't compared. In the check's MgO on GaN, the insulator's conduction edge over the channel's valence edge is 2.91 eV below one group's measured value, and the barrier for holes is 1.12 eV above one group's measured value. In the check's SiO₂ on GaN, the barrier for holes is within 0.1 eV of the median of 2 series of measurements (whose values span 1.2 eV). Nitrogen moves the valence edge, and this design may miss by another amount.", "quench_ps": 13.8, "partly_crystallised": false, "strongest_bragg_peak_of_the_cations": 0.214, "barriers_ev": {"electrons": null, "holes": 0.086}, "r2scan_gap_at_one_k_point_ev": 1.178, "largest_force_left_ev_angstrom": 0.046, "structure_from_learned_potential": {"lattice_angstrom": [[9.567, 5.524, 0.0], [-9.567, 5.524, 0.0], [0.0, 0.0, 47.138]], "sites_fractional": [["Ga", 0.0053, 0.5031, 0.5953], ["Ga", 0.1677, 0.8388, 0.5943], ["Ga", 0.0, 0.0102, 0.596], ["Ga", 0.176, 0.3343, 0.5939], ["Ga", 0.3396, 0.6716, 0.5949], ["Ga", 0.3417, 0.1692, 0.5944], ["Ga", 0.5075, 0.5068, 0.5923], ["Ga", 0.6705, 0.8368, 0.5935], ["Ga", 0.5015, 0.9975, 0.5932], ["Ga", 0.6816, 0.3319, 0.5991], ["Ga", 0.8343, 0.671, 0.5957], ["Ga", 0.832, 0.1725, 0.5965], ["N", 0.1708, 0.6714, 0.5828], ["N", 0.3349, 0.0019, 0.5812], ["N", 0.175, 0.1673, 0.5815], ["N", 0.3369, 0.5039, 0.5813], ["N", 0.5013, 0.8327, 0.5797], ["N", 0.5096, 0.3355, 0.5836], ["N", 0.6723, 0.6728, 0.5796], ["N", 0.8347, 0.0077, 0.5815], ["N", 0.6628, 0.1649, 0.5803], ["N", 0.8369, 0.5002, 0.5826], ["N", 0.0021, 0.8414, 0.5826], ["N", 0.008, 0.3362, 0.5825], ["Ga", 0.1672, 0.667, 0.5403], ["Ga", 0.3337, 0.0004, 0.5396], ["Ga", 0.1676, 0.1661, 0.5399], ["Ga", 0.3334, 0.5006, 0.5397], ["Ga", 0.5003, 0.8331, 0.5392], ["Ga", 0.5021, 0.3329, 0.5407], ["Ga", 0.6681, 0.6682, 0.5392], ["Ga", 0.8334, 0.0014, 0.5402], ["Ga", 0.6665, 0.1672, 0.5398], ["Ga", 0.8327, 0.4991, 0.5408], ["Ga", 0.9996, 0.8344, 0.5406], ["Ga", 0.0005, 0.3332, 0.5405], ["N", 0.0, 0.5, 0.5266], ["N", 0.1667, 0.8333, 0.5266], ["N", 0.0, 0.0, 0.5266], ["N", 0.1667, 0.3333, 0.5266], ["N", 0.3333, 0.6667, 0.5266], ["N", 0.3333, 0.1667, 0.5266], ["N", 0.5, 0.5, 0.5266], ["N", 0.6667, 0.8333, 0.5266], ["N", 0.5, 0.0, 0.5266], ["N", 0.6667, 0.3333, 0.5266], ["N", 0.8333, 0.6667, 0.5266], ["N", 0.8333, 0.1667, 0.5266], ["Ga", 0.0, 0.5, 0.485], ["Ga", 0.1667, 0.8333, 0.485], ["Ga", 0.0, 0.0, 0.485], ["Ga", 0.1667, 0.3333, 0.485], ["Ga", 0.3333, 0.6667, 0.485], ["Ga", 0.3333, 0.1667, 0.485], ["Ga", 0.5, 0.5, 0.485], ["Ga", 0.6667, 0.8333, 0.485], ["Ga", 0.5, 0.0, 0.485], ["Ga", 0.6667, 0.3333, 0.485], ["Ga", 0.8333, 0.6667, 0.485], ["Ga", 0.8333, 0.1667, 0.485], ["N", 0.1667, 0.6667, 0.4715], ["N", 0.3333, 1.0, 0.4715], ["N", 0.1667, 0.1667, 0.4715], ["N", 0.3333, 0.5, 0.4715], ["N", 0.5, 0.8333, 0.4715], ["N", 0.5, 0.3333, 0.4715], ["N", 0.6667, 0.6667, 0.4715], ["N", 0.8333, 1.0, 0.4715], ["N", 0.6667, 0.1667, 0.4715], ["N", 0.8333, 0.5, 0.4715], ["N", 0.0, 0.8333, 0.4715], ["N", 1.0, 0.3333, 0.4715], ["Ga", 0.1667, 0.6667, 0.4299], ["Ga", 0.3333, 1.0, 0.4299], ["Ga", 0.1667, 0.1667, 0.4299], ["Ga", 0.3333, 0.5, 0.4299], ["Ga", 0.5, 0.8333, 0.4299], ["Ga", 0.5, 0.3333, 0.4299], ["Ga", 0.6667, 0.6667, 0.4299], ["Ga", 0.8333, 1.0, 0.4299], ["Ga", 0.6667, 0.1667, 0.4299], ["Ga", 0.8333, 0.5, 0.4299], ["Ga", 0.0, 0.8333, 0.4299], ["Ga", 1.0, 0.3333, 0.4299], ["N", 0.0, 0.5, 0.4164], ["N", 0.1667, 0.8333, 0.4164], ["N", 0.0, 0.0, 0.4164], ["N", 0.1667, 0.3333, 0.4164], ["N", 0.3333, 0.6667, 0.4164], ["N", 0.3333, 0.1667, 0.4164], ["N", 0.5, 0.5, 0.4164], ["N", 0.6667, 0.8333, 0.4164], ["N", 0.5, 0.0, 0.4164], ["N", 0.6667, 0.3333, 0.4164], ["N", 0.8333, 0.6667, 0.4164], ["N", 0.8333, 0.1667, 0.4164], ["Ga", 0.0, 0.5, 0.3748], ["Ga", 0.1667, 0.8333, 0.3748], ["Ga", 0.0, 0.0, 0.3748], ["Ga", 0.1667, 0.3333, 0.3748], ["Ga", 0.3333, 0.6667, 0.3748], ["Ga", 0.3333, 0.1667, 0.3748], ["Ga", 0.5, 0.5, 0.3748], ["Ga", 0.6667, 0.8333, 0.3748], ["Ga", 0.5, 0.0, 0.3748], ["Ga", 0.6667, 0.3333, 0.3748], ["Ga", 0.8333, 0.6667, 0.3748], ["Ga", 0.8333, 0.1667, 0.3748], ["N", 0.1667, 0.6667, 0.3613], ["N", 0.3333, 1.0, 0.3613], ["N", 0.1667, 0.1667, 0.3613], ["N", 0.3333, 0.5, 0.3613], ["N", 0.5, 0.8333, 0.3613], ["N", 0.5, 0.3333, 0.3613], ["N", 0.6667, 0.6667, 0.3613], ["N", 0.8333, 1.0, 0.3613], ["N", 0.6667, 0.1667, 0.3613], ["N", 0.8333, 0.5, 0.3613], ["N", 0.0, 0.8333, 0.3613], ["N", 1.0, 0.3333, 0.3613], ["H", 0.3333, 1.0, 0.3396], ["H", 0.1667, 0.1667, 0.3396], ["H", 0.3333, 0.5, 0.3396], ["H", 0.5, 0.8333, 0.3396], ["H", 0.6667, 0.6667, 0.3396], ["H", 0.6667, 0.1667, 0.3396], ["H", 0.8333, 0.5, 0.3396], ["H", 0.0, 0.8333, 0.3396], ["H", 1.0, 0.3333, 0.3396], ["Ga", 0.0005, 0.4994, 0.0038], ["Ga", 0.1692, 0.8378, 0.9976], ["Ga", 0.9891, 0.9899, 0.9935], ["Ga", 0.1611, 0.3264, 0.9974], ["Ga", 0.3261, 0.6648, 0.0012], ["Ga", 0.3408, 0.1649, 0.0023], ["Ga", 0.4936, 0.4936, 0.001], ["Ga", 0.6596, 0.8302, 0.0019], ["Ga", 0.4943, 0.0078, 0.0043], ["Ga", 0.6702, 0.3315, 0.9997], ["Ga", 0.8266, 0.6633, 0.0003], ["Ga", 0.8344, 0.1658, 0.0019], ["N", 0.1646, 0.6721, 0.0139], ["N", 0.3247, 0.9931, 0.0162], ["N", 0.1635, 0.1567, 0.0107], ["N", 0.3287, 0.4981, 0.0129], ["N", 0.4941, 0.8363, 0.0128], ["N", 0.5047, 0.3335, 0.0144], ["N", 0.6592, 0.6619, 0.0145], ["N", 0.8316, 0.9963, 0.013], ["N", 0.6661, 0.1661, 0.0141], ["N", 0.8308, 0.5002, 0.0142], ["N", 0.9987, 0.8309, 0.0107], ["N", 0.0016, 0.3306, 0.0152], ["Ga", 0.1666, 0.6685, 0.0555], ["Ga", 0.3311, 0.9984, 0.0568], ["Ga", 0.1649, 0.1646, 0.0536], ["Ga", 0.3321, 0.4989, 0.0548], ["Ga", 0.4993, 0.8332, 0.0555], ["Ga", 0.5012, 0.3338, 0.0557], ["Ga", 0.6658, 0.6654, 0.0556], ["Ga", 0.8347, 0.9998, 0.0547], ["Ga", 0.6677, 0.1677, 0.0559], ["Ga", 0.8327, 0.5004, 0.0555], ["Ga", 0.0006, 0.8342, 0.0538], ["Ga", 0.0013, 0.3329, 0.0558], ["N", 0.0, 0.5, 0.0687], ["N", 0.1667, 0.8333, 0.0687], ["N", 0.0, 0.0, 0.0687], ["N", 0.1667, 0.3333, 0.0687], ["N", 0.3333, 0.6667, 0.0687], ["N", 0.3333, 0.1667, 0.0687], ["N", 0.5, 0.5, 0.0687], ["N", 0.6667, 0.8333, 0.0687], ["N", 0.5, 0.0, 0.0687], ["N", 0.6667, 0.3333, 0.0687], ["N", 0.8333, 0.6667, 0.0687], ["N", 0.8333, 0.1667, 0.0687], ["Ga", 0.0, 0.5, 0.1102], ["Ga", 0.1667, 0.8333, 0.1102], ["Ga", 0.0, 0.0, 0.1102], ["Ga", 0.1667, 0.3333, 0.1102], ["Ga", 0.3333, 0.6667, 0.1102], ["Ga", 0.3333, 0.1667, 0.1102], ["Ga", 0.5, 0.5, 0.1102], ["Ga", 0.6667, 0.8333, 0.1102], ["Ga", 0.5, 0.0, 0.1102], ["Ga", 0.6667, 0.3333, 0.1102], ["Ga", 0.8333, 0.6667, 0.1102], ["Ga", 0.8333, 0.1667, 0.1102], ["N", 0.1667, 0.6667, 0.1238], ["N", 0.3333, 1.0, 0.1238], ["N", 0.1667, 0.1667, 0.1238], ["N", 0.3333, 0.5, 0.1238], ["N", 0.5, 0.8333, 0.1238], ["N", 0.5, 0.3333, 0.1238], ["N", 0.6667, 0.6667, 0.1238], ["N", 0.8333, 1.0, 0.1238], ["N", 0.6667, 0.1667, 0.1238], ["N", 0.8333, 0.5, 0.1238], ["N", 0.0, 0.8333, 0.1238], ["N", 1.0, 0.3333, 0.1238], ["Ga", 0.1667, 0.6667, 0.1653], ["Ga", 0.3333, 1.0, 0.1653], ["Ga", 0.1667, 0.1667, 0.1653], ["Ga", 0.3333, 0.5, 0.1653], ["Ga", 0.5, 0.8333, 0.1653], ["Ga", 0.5, 0.3333, 0.1653], ["Ga", 0.6667, 0.6667, 0.1653], ["Ga", 0.8333, 1.0, 0.1653], ["Ga", 0.6667, 0.1667, 0.1653], ["Ga", 0.8333, 0.5, 0.1653], ["Ga", 0.0, 0.8333, 0.1653], ["Ga", 1.0, 0.3333, 0.1653], ["N", 0.0, 0.5, 0.1789], ["N", 0.1667, 0.8333, 0.1789], ["N", 0.0, 0.0, 0.1789], ["N", 0.1667, 0.3333, 0.1789], ["N", 0.3333, 0.6667, 0.1789], ["N", 0.3333, 0.1667, 0.1789], ["N", 0.5, 0.5, 0.1789], ["N", 0.6667, 0.8333, 0.1789], ["N", 0.5, 0.0, 0.1789], ["N", 0.6667, 0.3333, 0.1789], ["N", 0.8333, 0.6667, 0.1789], ["N", 0.8333, 0.1667, 0.1789], ["Ga", 0.0, 0.5, 0.2204], ["Ga", 0.1667, 0.8333, 0.2204], ["Ga", 0.0, 0.0, 0.2204], ["Ga", 0.1667, 0.3333, 0.2204], ["Ga", 0.3333, 0.6667, 0.2204], ["Ga", 0.3333, 0.1667, 0.2204], ["Ga", 0.5, 0.5, 0.2204], ["Ga", 0.6667, 0.8333, 0.2204], ["Ga", 0.5, 0.0, 0.2204], ["Ga", 0.6667, 0.3333, 0.2204], ["Ga", 0.8333, 0.6667, 0.2204], ["Ga", 0.8333, 0.1667, 0.2204], ["N", 0.1667, 0.6667, 0.234], ["N", 0.3333, 1.0, 0.234], ["N", 0.1667, 0.1667, 0.234], ["N", 0.3333, 0.5, 0.234], ["N", 0.5, 0.8333, 0.234], ["N", 0.5, 0.3333, 0.234], ["N", 0.6667, 0.6667, 0.234], ["N", 0.8333, 1.0, 0.234], ["N", 0.6667, 0.1667, 0.234], ["N", 0.8333, 0.5, 0.234], ["N", 0.0, 0.8333, 0.234], ["N", 1.0, 0.3333, 0.234], ["H", 0.3333, 1.0, 0.2556], ["H", 0.1667, 0.1667, 0.2556], ["H", 0.3333, 0.5, 0.2556], ["H", 0.5, 0.8333, 0.2556], ["H", 0.6667, 0.6667, 0.2556], ["H", 0.6667, 0.1667, 0.2556], ["H", 0.8333, 0.5, 0.2556], ["H", 0.0, 0.8333, 0.2556], ["H", 1.0, 0.3333, 0.2556], ["O", 0.2972, 0.6657, 0.9621], ["O", 0.911, 0.7256, 0.9024], ["Mg", 0.9693, 0.4262, 0.7688], ["O", 0.9999, 0.4856, 0.9655], ["O", 0.5735, 0.3112, 0.8386], ["O", 0.9649, 0.9494, 0.7118], ["O", 0.8531, 0.382, 0.6801], ["O", 0.655, 0.4791, 0.9036], ["Mg", 0.6534, 0.4719, 0.9438], ["O", 0.0235, 0.3002, 0.6641], ["N", 0.5609, 0.8863, 0.6808], ["Si", 0.429, 0.6187, 0.8294], ["Si", 0.7585, 0.105, 0.7984], ["Si", 0.3372, 0.9707, 0.6477], ["O", 0.4605, 0.0758, 0.9159], ["Mg", 0.9945, 0.6856, 0.6532], ["Mg", 0.6639, 0.5039, 0.8278], ["N", 0.5705, 0.7866, 0.8316], ["Mg", 0.4939, 0.6842, 0.9311], ["O", 0.1563, 0.234, 0.8327], ["O", 0.7274, 0.6484, 0.8593], ["O", 0.6392, 0.6748, 0.7328], ["O", 0.4578, 0.4889, 0.8319], ["Si", 0.2391, 0.1561, 0.8953], ["O", 0.6822, 0.7523, 0.7875], ["O", 0.6546, 0.8597, 0.6317], ["Mg", 0.1467, 0.4804, 0.9356], ["Si", 0.0961, 0.2077, 0.6521], ["Si", 0.9824, 0.6416, 0.8263], ["O", 0.3836, 0.245, 0.7857], ["Mg", 0.047, 0.8684, 0.9276], ["N", 0.9353, 0.9464, 0.9532], ["Si", 0.5053, 0.267, 0.6611], ["Si", 0.0896, 0.111, 0.7123], ["O", 0.1468, 0.1533, 0.6788], ["O", 0.9363, 0.7574, 0.8171], ["O", 0.3448, 0.4879, 0.9213], ["Si", 0.8684, 0.3481, 0.9502], ["O", 0.1412, 0.9868, 0.8947], ["Mg", 0.1403, 0.4086, 0.7047], ["Mg", 0.06, 0.7848, 0.7785], ["O", 0.2295, 0.1191, 0.7324], ["O", 0.3282, 0.9317, 0.6815], ["O", 0.3262, 0.5006, 0.6911], ["O", 0.149, 0.2342, 0.8908], ["O", 0.4696, 0.4368, 0.962], ["O", 0.3745, 0.1392, 0.639], ["O", 0.1685, 0.5267, 0.7441], ["O", 0.841, 0.4916, 0.8271], ["Mg", 0.2834, 0.4679, 0.7643], ["O", 0.9755, 0.3093, 0.8626], ["O", 0.6249, 0.3953, 0.642], ["O", 0.7829, 0.6601, 0.9613], ["O", 0.7001, 0.1132, 0.8296], ["O", 0.373, 0.6844, 0.6355], ["Si", 0.4405, 0.9021, 0.7018], ["O", 0.4125, 0.417, 0.7459], ["Mg", 0.5692, 0.2994, 0.8805], ["O", 0.3477, 0.7557, 0.7179], ["N", 0.3096, 0.1966, 0.9305], ["O", 0.7282, 0.2603, 0.8812], ["N", 0.8251, 0.6711, 0.6346], ["Mg", 0.9725, 0.7835, 0.7221], ["Si", 0.5603, 0.8019, 0.7943], ["O", 0.8421, 0.1961, 0.9634], ["O", 0.8909, 0.9333, 0.8591], ["O", 0.1816, 0.6611, 0.9146], ["N", 0.2686, 0.5828, 0.844], ["Si", 0.5025, 0.3632, 0.7634], ["O", 0.8696, 0.1128, 0.8992], ["N", 0.4747, 0.9621, 0.6332], ["O", 0.8752, 0.7254, 0.7584], ["O", 0.6397, 0.798, 0.9633], ["Si", 0.7118, 0.667, 0.7619], ["Si", 0.9223, 0.3612, 0.6514], ["Si", 0.08, 0.2423, 0.8032], ["Si", 0.774, 0.7974, 0.9469], ["O", 0.7906, 0.2407, 0.779], ["O", 0.561, 0.1773, 0.6767], ["Mg", 0.4341, 0.1627, 0.7131], ["Si", 0.7455, 0.6438, 0.8934], ["O", 0.4428, 0.3153, 0.6861], ["Si", 0.2306, 0.1244, 0.7687], ["O", 0.1395, 0.1982, 0.7759], ["O", 0.9134, 0.1189, 0.8057], ["N", 0.6923, 0.7443, 0.9141], ["N", 0.2321, 0.8908, 0.9517], ["Mg", 0.4806, 0.4923, 0.7071], ["O", 0.4367, 0.8403, 0.926], ["O", 0.634, 0.5046, 0.778], ["O", 0.0953, 0.5698, 0.6979], ["O", 0.6365, 0.6138, 0.6786], ["O", 0.3711, 0.8923, 0.872], ["O", 0.7258, 0.3555, 0.96], ["O", 0.5238, 0.5456, 0.6305], ["Mg", 0.2142, 0.6987, 0.8721], ["N", 0.6236, 0.9644, 0.7813], ["O", 0.3651, 0.2167, 0.8731], ["O", 0.9142, 0.6424, 0.6922], ["Mg", 0.3816, 0.2772, 0.8323], ["Si", 0.3598, 0.0771, 0.9418], ["O", 0.446, 0.1368, 0.9714], ["Mg", 0.9898, 0.1308, 0.8615], ["O", 0.1809, 0.8589, 0.635], ["Mg", 0.7837, 0.8038, 0.8289], ["O", 0.0127, 0.5157, 0.6358], ["O", 0.1215, 0.7521, 0.7388], ["Mg", 0.183, 0.3869, 0.8616], ["N", 0.3852, 0.6472, 0.7933], ["Mg", 0.747, 0.3009, 0.8393], ["Mg", 0.9755, 0.1587, 0.9359], ["O", 0.8824, 0.4546, 0.735], ["Mg", 0.5492, 0.9471, 0.8464], ["O", 0.5511, 0.2712, 0.7455], ["Mg", 0.6189, 0.1348, 0.7552], ["O", 0.6127, 0.9674, 0.8862], ["Si", 0.5101, 0.8334, 0.6459], ["N", 0.9434, 0.3591, 0.9192], ["N", 0.0953, 0.639, 0.8012], ["O", 0.0595, 0.702, 0.8565], ["Mg", 0.0037, 0.8402, 0.8666], ["O", 0.0608, 0.2302, 0.723], ["Si", 0.1858, 0.661, 0.7267], ["Si", 0.8703, 0.2612, 0.8903], ["N", 0.163, 0.3163, 0.958], ["Si", 0.9225, 0.508, 0.7037], ["Si", 0.2751, 0.7664, 0.9392], ["Si", 0.4737, 0.951, 0.899], ["Mg", 0.6597, 0.0992, 0.659], ["O", 0.4998, 0.0273, 0.7242], ["Si", 0.6661, 0.5719, 0.6476], ["Mg", 0.7544, 0.9168, 0.8878], ["N", 0.1181, 0.406, 0.7959], ["O", 0.1858, 0.9797, 0.7821], ["Si", 0.202, 0.5743, 0.8086], ["N", 0.7947, 0.2421, 0.6305], ["Si", 0.3185, 0.3573, 0.9424], ["Mg", 0.3559, 0.5103, 0.6522], ["O", 0.2235, 0.3302, 0.6327], ["O", 0.9951, 0.0818, 0.6315], ["Mg", 0.6828, 0.7902, 0.6983]]}, "structure_after_r2scan": {"lattice_angstrom": [[9.567, 5.524, 0.0], [-9.567, 5.524, 0.0], [0.0, 0.0, 47.138]], "sites_fractional": [["Ga", 0.0064, 0.5034, 0.5954], ["Ga", 0.1681, 0.8388, 0.5948], ["Ga", 1.0, 0.0092, 0.5961], ["Ga", 0.1755, 0.3329, 0.5946], ["Ga", 0.3409, 0.6712, 0.5953], ["Ga", 0.3428, 0.1691, 0.595], ["Ga", 0.5082, 0.5057, 0.5931], ["Ga", 0.6703, 0.8364, 0.5937], ["Ga", 0.501, 0.9961, 0.5935], ["Ga", 0.6855, 0.3291, 0.5998], ["Ga", 0.8337, 0.669, 0.5962], ["Ga", 0.8313, 0.1717, 0.5966], ["N", 0.1722, 0.6719, 0.5828], ["N", 0.3349, 0.0018, 0.5813], ["N", 0.1756, 0.167, 0.5818], ["N", 0.337, 0.5026, 0.5816], ["N", 0.5012, 0.8317, 0.5797], ["N", 0.5111, 0.3349, 0.584], ["N", 0.6721, 0.6722, 0.5799], ["N", 0.8351, 0.007, 0.5815], ["N", 0.6625, 0.1626, 0.5801], ["N", 0.8378, 0.4992, 0.5825], ["N", 0.0019, 0.8402, 0.5828], ["N", 0.0081, 0.3357, 0.5826], ["Ga", 0.1675, 0.6672, 0.5406], ["Ga", 0.3337, 0.0004, 0.5399], ["Ga", 0.1677, 0.1661, 0.5402], ["Ga", 0.3336, 0.5007, 0.5401], ["Ga", 0.5003, 0.8331, 0.5394], ["Ga", 0.5025, 0.333, 0.5412], ["Ga", 0.668, 0.6681, 0.5395], ["Ga", 0.8333, 0.0014, 0.5404], ["Ga", 0.6661, 0.1668, 0.5398], ["Ga", 0.8327, 0.4989, 0.541], ["Ga", 0.9995, 0.8343, 0.5409], ["Ga", 0.0006, 0.3332, 0.5408], ["N", 0.0, 0.5, 0.5266], ["N", 0.1667, 0.8333, 0.5266], ["N", 0.0, 0.0, 0.5266], ["N", 0.1667, 0.3333, 0.5266], ["N", 0.3333, 0.6667, 0.5266], ["N", 0.3333, 0.1667, 0.5266], ["N", 0.5, 0.5, 0.5266], ["N", 0.6667, 0.8333, 0.5266], ["N", 0.5, 0.0, 0.5266], ["N", 0.6667, 0.3333, 0.5266], ["N", 0.8333, 0.6667, 0.5266], ["N", 0.8333, 0.1667, 0.5266], ["Ga", 0.0, 0.5, 0.485], ["Ga", 0.1667, 0.8333, 0.485], ["Ga", 0.0, 0.0, 0.485], ["Ga", 0.1667, 0.3333, 0.485], ["Ga", 0.3333, 0.6667, 0.485], ["Ga", 0.3333, 0.1667, 0.485], ["Ga", 0.5, 0.5, 0.485], ["Ga", 0.6667, 0.8333, 0.485], ["Ga", 0.5, 0.0, 0.485], ["Ga", 0.6667, 0.3333, 0.485], ["Ga", 0.8333, 0.6667, 0.485], ["Ga", 0.8333, 0.1667, 0.485], ["N", 0.1667, 0.6667, 0.4715], ["N", 0.3333, 1.0, 0.4715], ["N", 0.1667, 0.1667, 0.4715], ["N", 0.3333, 0.5, 0.4715], ["N", 0.5, 0.8333, 0.4715], ["N", 0.5, 0.3333, 0.4715], ["N", 0.6667, 0.6667, 0.4715], ["N", 0.8333, 1.0, 0.4715], ["N", 0.6667, 0.1667, 0.4715], ["N", 0.8333, 0.5, 0.4715], ["N", 0.0, 0.8333, 0.4715], ["N", 1.0, 0.3333, 0.4715], ["Ga", 0.1667, 0.6667, 0.4299], ["Ga", 0.3333, 1.0, 0.4299], ["Ga", 0.1667, 0.1667, 0.4299], ["Ga", 0.3333, 0.5, 0.4299], ["Ga", 0.5, 0.8333, 0.4299], ["Ga", 0.5, 0.3333, 0.4299], ["Ga", 0.6667, 0.6667, 0.4299], ["Ga", 0.8333, 1.0, 0.4299], ["Ga", 0.6667, 0.1667, 0.4299], ["Ga", 0.8333, 0.5, 0.4299], ["Ga", 0.0, 0.8333, 0.4299], ["Ga", 1.0, 0.3333, 0.4299], ["N", 0.0, 0.5, 0.4164], ["N", 0.1667, 0.8333, 0.4164], ["N", 0.0, 0.0, 0.4164], ["N", 0.1667, 0.3333, 0.4164], ["N", 0.3333, 0.6667, 0.4164], ["N", 0.3333, 0.1667, 0.4164], ["N", 0.5, 0.5, 0.4164], ["N", 0.6667, 0.8333, 0.4164], ["N", 0.5, 0.0, 0.4164], ["N", 0.6667, 0.3333, 0.4164], ["N", 0.8333, 0.6667, 0.4164], ["N", 0.8333, 0.1667, 0.4164], ["Ga", 0.0, 0.5, 0.3748], ["Ga", 0.1667, 0.8333, 0.3748], ["Ga", 0.0, 0.0, 0.3748], ["Ga", 0.1667, 0.3333, 0.3748], ["Ga", 0.3333, 0.6667, 0.3748], ["Ga", 0.3333, 0.1667, 0.3748], ["Ga", 0.5, 0.5, 0.3748], ["Ga", 0.6667, 0.8333, 0.3748], ["Ga", 0.5, 0.0, 0.3748], ["Ga", 0.6667, 0.3333, 0.3748], ["Ga", 0.8333, 0.6667, 0.3748], ["Ga", 0.8333, 0.1667, 0.3748], ["N", 0.1667, 0.6667, 0.3613], ["N", 0.3333, 1.0, 0.3613], ["N", 0.1667, 0.1667, 0.3613], ["N", 0.3333, 0.5, 0.3613], ["N", 0.5, 0.8333, 0.3613], ["N", 0.5, 0.3333, 0.3613], ["N", 0.6667, 0.6667, 0.3613], ["N", 0.8333, 1.0, 0.3613], ["N", 0.6667, 0.1667, 0.3613], ["N", 0.8333, 0.5, 0.3613], ["N", 0.0, 0.8333, 0.3613], ["N", 1.0, 0.3333, 0.3613], ["H", 0.3333, 1.0, 0.3396], ["H", 0.1667, 0.1667, 0.3396], ["H", 0.3333, 0.5, 0.3396], ["H", 0.5, 0.8333, 0.3396], ["H", 0.6667, 0.6667, 0.3396], ["H", 0.6667, 0.1667, 0.3396], ["H", 0.8333, 0.5, 0.3396], ["H", 0.0, 0.8333, 0.3396], ["H", 1.0, 0.3333, 0.3396], ["Ga", 0.9996, 0.4994, 0.0034], ["Ga", 0.1693, 0.8387, 0.9972], ["Ga", 0.9875, 0.9898, 0.9927], ["Ga", 0.1601, 0.327, 0.9971], ["Ga", 0.3258, 0.665, 0.001], ["Ga", 0.3402, 0.1646, 0.0023], ["Ga", 0.4929, 0.4945, 0.0007], ["Ga", 0.6586, 0.8308, 0.0013], ["Ga", 0.4933, 0.0097, 0.003], ["Ga", 0.6693, 0.3315, 0.9992], ["Ga", 0.8258, 0.6641, 0.9999], ["Ga", 0.8336, 0.1659, 0.0013], ["N", 0.1638, 0.672, 0.0139], ["N", 0.3241, 0.9933, 0.0164], ["N", 0.1636, 0.1571, 0.0106], ["N", 0.3284, 0.4986, 0.0131], ["N", 0.4935, 0.8377, 0.0126], ["N", 0.5042, 0.3341, 0.0142], ["N", 0.6588, 0.6628, 0.0144], ["N", 0.8306, 0.9968, 0.0128], ["N", 0.6655, 0.1667, 0.0141], ["N", 0.83, 0.5007, 0.014], ["N", 0.998, 0.8314, 0.0107], ["N", 0.0006, 0.3308, 0.0151], ["Ga", 0.1664, 0.6687, 0.0551], ["Ga", 0.3311, 0.9983, 0.0567], ["Ga", 0.1647, 0.1644, 0.0533], ["Ga", 0.3321, 0.4989, 0.0546], ["Ga", 0.4992, 0.8338, 0.055], ["Ga", 0.5014, 0.334, 0.0554], ["Ga", 0.6656, 0.6656, 0.0553], ["Ga", 0.8345, 0.9998, 0.0544], ["Ga", 0.6674, 0.1676, 0.0556], ["Ga", 0.8324, 0.5005, 0.0552], ["Ga", 0.0006, 0.8342, 0.0534], ["Ga", 0.0012, 0.3328, 0.0555], ["N", 0.0, 0.5, 0.0687], ["N", 0.1667, 0.8333, 0.0687], ["N", 0.0, 0.0, 0.0687], ["N", 0.1667, 0.3333, 0.0687], ["N", 0.3333, 0.6667, 0.0687], ["N", 0.3333, 0.1667, 0.0687], ["N", 0.5, 0.5, 0.0687], ["N", 0.6667, 0.8333, 0.0687], ["N", 0.5, 0.0, 0.0687], ["N", 0.6667, 0.3333, 0.0687], ["N", 0.8333, 0.6667, 0.0687], ["N", 0.8333, 0.1667, 0.0687], ["Ga", 0.0, 0.5, 0.1102], ["Ga", 0.1667, 0.8333, 0.1102], ["Ga", 0.0, 0.0, 0.1102], ["Ga", 0.1667, 0.3333, 0.1102], ["Ga", 0.3333, 0.6667, 0.1102], ["Ga", 0.3333, 0.1667, 0.1102], ["Ga", 0.5, 0.5, 0.1102], ["Ga", 0.6667, 0.8333, 0.1102], ["Ga", 0.5, 0.0, 0.1102], ["Ga", 0.6667, 0.3333, 0.1102], ["Ga", 0.8333, 0.6667, 0.1102], ["Ga", 0.8333, 0.1667, 0.1102], ["N", 0.1667, 0.6667, 0.1238], ["N", 0.3333, 1.0, 0.1238], ["N", 0.1667, 0.1667, 0.1238], ["N", 0.3333, 0.5, 0.1238], ["N", 0.5, 0.8333, 0.1238], ["N", 0.5, 0.3333, 0.1238], ["N", 0.6667, 0.6667, 0.1238], ["N", 0.8333, 1.0, 0.1238], ["N", 0.6667, 0.1667, 0.1238], ["N", 0.8333, 0.5, 0.1238], ["N", 0.0, 0.8333, 0.1238], ["N", 1.0, 0.3333, 0.1238], ["Ga", 0.1667, 0.6667, 0.1653], ["Ga", 0.3333, 1.0, 0.1653], ["Ga", 0.1667, 0.1667, 0.1653], ["Ga", 0.3333, 0.5, 0.1653], ["Ga", 0.5, 0.8333, 0.1653], ["Ga", 0.5, 0.3333, 0.1653], ["Ga", 0.6667, 0.6667, 0.1653], ["Ga", 0.8333, 1.0, 0.1653], ["Ga", 0.6667, 0.1667, 0.1653], ["Ga", 0.8333, 0.5, 0.1653], ["Ga", 0.0, 0.8333, 0.1653], ["Ga", 1.0, 0.3333, 0.1653], ["N", 0.0, 0.5, 0.1789], ["N", 0.1667, 0.8333, 0.1789], ["N", 0.0, 0.0, 0.1789], ["N", 0.1667, 0.3333, 0.1789], ["N", 0.3333, 0.6667, 0.1789], ["N", 0.3333, 0.1667, 0.1789], ["N", 0.5, 0.5, 0.1789], ["N", 0.6667, 0.8333, 0.1789], ["N", 0.5, 0.0, 0.1789], ["N", 0.6667, 0.3333, 0.1789], ["N", 0.8333, 0.6667, 0.1789], ["N", 0.8333, 0.1667, 0.1789], ["Ga", 0.0, 0.5, 0.2204], ["Ga", 0.1667, 0.8333, 0.2204], ["Ga", 0.0, 0.0, 0.2204], ["Ga", 0.1667, 0.3333, 0.2204], ["Ga", 0.3333, 0.6667, 0.2204], ["Ga", 0.3333, 0.1667, 0.2204], ["Ga", 0.5, 0.5, 0.2204], ["Ga", 0.6667, 0.8333, 0.2204], ["Ga", 0.5, 0.0, 0.2204], ["Ga", 0.6667, 0.3333, 0.2204], ["Ga", 0.8333, 0.6667, 0.2204], ["Ga", 0.8333, 0.1667, 0.2204], ["N", 0.1667, 0.6667, 0.234], ["N", 0.3333, 1.0, 0.234], ["N", 0.1667, 0.1667, 0.234], ["N", 0.3333, 0.5, 0.234], ["N", 0.5, 0.8333, 0.234], ["N", 0.5, 0.3333, 0.234], ["N", 0.6667, 0.6667, 0.234], ["N", 0.8333, 1.0, 0.234], ["N", 0.6667, 0.1667, 0.234], ["N", 0.8333, 0.5, 0.234], ["N", 0.0, 0.8333, 0.234], ["N", 1.0, 0.3333, 0.234], ["H", 0.3333, 1.0, 0.2556], ["H", 0.1667, 0.1667, 0.2556], ["H", 0.3333, 0.5, 0.2556], ["H", 0.5, 0.8333, 0.2556], ["H", 0.6667, 0.6667, 0.2556], ["H", 0.6667, 0.1667, 0.2556], ["H", 0.8333, 0.5, 0.2556], ["H", 0.0, 0.8333, 0.2556], ["H", 1.0, 0.3333, 0.2556], ["O", 0.2949, 0.6628, 0.9623], ["O", 0.907, 0.7213, 0.9028], ["Mg", 0.9685, 0.424, 0.7701], ["O", 0.9964, 0.4831, 0.9653], ["O", 0.562, 0.3067, 0.8386], ["O", 0.9436, 0.9373, 0.7113], ["O", 0.8506, 0.3859, 0.6797], ["O", 0.6497, 0.478, 0.9036], ["Mg", 0.6511, 0.4717, 0.9436], ["O", 0.0125, 0.2933, 0.6636], ["N", 0.5628, 0.8885, 0.6809], ["Si", 0.4284, 0.6183, 0.8309], ["Si", 0.7546, 0.103, 0.8004], ["Si", 0.3375, 0.9701, 0.6484], ["O", 0.455, 0.0729, 0.9162], ["Mg", 0.9945, 0.6861, 0.6544], ["Mg", 0.653, 0.5002, 0.8281], ["N", 0.5707, 0.7861, 0.8333], ["Mg", 0.4903, 0.6822, 0.9305], ["O", 0.1564, 0.2326, 0.8343], ["O", 0.7262, 0.6467, 0.8593], ["O", 0.6421, 0.6723, 0.7339], ["O", 0.4568, 0.4883, 0.8326], ["Si", 0.2325, 0.1519, 0.8967], ["O", 0.6814, 0.7478, 0.7891], ["O", 0.6558, 0.8631, 0.6315], ["Mg", 0.1421, 0.48, 0.9356], ["Si", 0.09, 0.2049, 0.6527], ["Si", 0.9776, 0.6346, 0.8269], ["O", 0.3647, 0.2467, 0.7862], ["Mg", 0.0432, 0.8632, 0.928], ["N", 0.9329, 0.9445, 0.9528], ["Si", 0.5026, 0.266, 0.6626], ["Si", 0.0722, 0.1016, 0.7131], ["O", 0.1339, 0.1458, 0.6797], ["O", 0.946, 0.7615, 0.8181], ["O", 0.3416, 0.4852, 0.9205], ["Si", 0.865, 0.3454, 0.9497], ["O", 0.1434, 0.9823, 0.8957], ["Mg", 0.136, 0.4027, 0.7068], ["Mg", 0.0638, 0.7796, 0.7799], ["O", 0.2082, 0.1088, 0.7332], ["O", 0.3282, 0.9293, 0.6819], ["O", 0.3181, 0.4897, 0.6915], ["O", 0.1341, 0.2225, 0.894], ["O", 0.4679, 0.4398, 0.9618], ["O", 0.374, 0.1385, 0.6398], ["O", 0.1696, 0.5251, 0.7443], ["O", 0.8306, 0.49, 0.8263], ["Mg", 0.2947, 0.4828, 0.7654], ["O", 0.9751, 0.3124, 0.8627], ["O", 0.6207, 0.3951, 0.6437], ["O", 0.7807, 0.6594, 0.9612], ["O", 0.6854, 0.11, 0.8303], ["O", 0.375, 0.6851, 0.6356], ["Si", 0.4423, 0.9006, 0.7023], ["O", 0.408, 0.4159, 0.7459], ["Mg", 0.5631, 0.2999, 0.8805], ["O", 0.3471, 0.7534, 0.7178], ["N", 0.3072, 0.1953, 0.9316], ["O", 0.7241, 0.2637, 0.8808], ["N", 0.8241, 0.6671, 0.635], ["Mg", 0.9715, 0.781, 0.7241], ["Si", 0.5611, 0.7999, 0.7961], ["O", 0.8392, 0.1941, 0.963], ["O", 0.8921, 0.9301, 0.8601], ["O", 0.177, 0.6603, 0.9154], ["N", 0.2667, 0.5781, 0.8453], ["Si", 0.4914, 0.358, 0.7645], ["O", 0.8596, 0.1113, 0.8976], ["N", 0.4743, 0.9621, 0.6334], ["O", 0.8743, 0.7196, 0.7602], ["O", 0.6368, 0.7961, 0.963], ["Si", 0.7105, 0.6623, 0.7634], ["Si", 0.9187, 0.3624, 0.6514], ["Si", 0.0763, 0.2358, 0.8048], ["Si", 0.771, 0.7964, 0.9464], ["O", 0.7899, 0.2376, 0.7804], ["O", 0.5601, 0.1761, 0.6775], ["Mg", 0.4344, 0.1597, 0.7143], ["Si", 0.7428, 0.6421, 0.8933], ["O", 0.4393, 0.3113, 0.6879], ["Si", 0.218, 0.1132, 0.7696], ["O", 0.1038, 0.1551, 0.7789], ["O", 0.9083, 0.1235, 0.8114], ["N", 0.6888, 0.7422, 0.9138], ["N", 0.2306, 0.8893, 0.953], ["Mg", 0.4803, 0.4963, 0.7077], ["O", 0.4324, 0.8382, 0.9263], ["O", 0.6258, 0.4988, 0.7787], ["O", 0.0935, 0.5669, 0.6982], ["O", 0.6373, 0.6163, 0.6793], ["O", 0.3609, 0.8875, 0.8728], ["O", 0.7231, 0.3549, 0.9597], ["O", 0.5235, 0.5466, 0.6311], ["Mg", 0.2082, 0.6912, 0.8728], ["N", 0.6258, 0.9617, 0.7826], ["O", 0.3578, 0.2222, 0.8745], ["O", 0.9141, 0.6432, 0.6935], ["Mg", 0.3712, 0.276, 0.8332], ["Si", 0.3573, 0.076, 0.9422], ["O", 0.4469, 0.1335, 0.9717], ["Mg", 0.9786, 0.1277, 0.8604], ["O", 0.1811, 0.8596, 0.6352], ["Mg", 0.7891, 0.8035, 0.8294], ["O", 0.0132, 0.5158, 0.6357], ["O", 0.1206, 0.7484, 0.7393], ["Mg", 0.181, 0.3827, 0.8639], ["N", 0.3857, 0.6483, 0.7948], ["Mg", 0.736, 0.2995, 0.8388], ["Mg", 0.9792, 0.1627, 0.9327], ["O", 0.8812, 0.4482, 0.7354], ["Mg", 0.5367, 0.9419, 0.8466], ["O", 0.5385, 0.2604, 0.7482], ["Mg", 0.6141, 0.1265, 0.7572], ["O", 0.6044, 0.9639, 0.8862], ["Si", 0.5121, 0.8348, 0.6465], ["N", 0.9402, 0.3579, 0.9188], ["N", 0.0893, 0.6266, 0.8022], ["O", 0.0501, 0.6874, 0.8577], ["Mg", 0.0041, 0.8354, 0.867], ["O", 0.0381, 0.2179, 0.723], ["Si", 0.1858, 0.6587, 0.7269], ["Si", 0.8653, 0.2623, 0.8895], ["N", 0.1611, 0.3179, 0.9579], ["Si", 0.9215, 0.5071, 0.7044], ["Si", 0.2721, 0.7645, 0.9398], ["Si", 0.4666, 0.9476, 0.8992], ["Mg", 0.6597, 0.0996, 0.6597], ["O", 0.5006, 0.025, 0.7248], ["Si", 0.665, 0.5708, 0.6487], ["Mg", 0.7469, 0.9132, 0.8868], ["N", 0.1259, 0.4005, 0.7955], ["O", 0.2015, 0.9736, 0.781], ["Si", 0.2, 0.5668, 0.81], ["N", 0.7895, 0.2468, 0.6298], ["Si", 0.3159, 0.3573, 0.9424], ["Mg", 0.3546, 0.5103, 0.6531], ["O", 0.2192, 0.3286, 0.6336], ["O", 0.993, 0.0802, 0.6314], ["Mg", 0.7145, 0.7995, 0.7004]]}, "definitions": "The barrier for holes is the channel's valence edge less the insulator's, and that for electrons is the insulator's conduction edge less the channel's. By our own rule, the glass's valence edge passes over one filled level for every 20 anions, which in oxides usually puts it 0.2 to 0.7 eV under the highest, and with nitrogen can put it further. Its conduction edge passes over up to as many empty levels that are spread over fewer than ten atoms.", "run_times": ["r²SCAN and HSE06 on the channel's crystal (4 atoms): 11 s on 16 vCPUs (Intel Xeon).", "melt, quench and vibrations of the glass with PET-MAD, 6 runs (123 atoms): 3,328 to 4,312 s each on 4 vCPUs (AMD EPYC).", "r²SCAN relaxation of the glass in the DFT code, 6 runs (123 atoms): 94 to 360 s each on 16 vCPUs (AMD EPYC, Intel Xeon).", "levels of the glass in the DFT code, once with HSE06 and twice with dielectric-dependent PBE0, 6 runs (123 atoms): 238 to 524 s each on 16 vCPUs (AMD EPYC, Intel Xeon).", "melt and quench of the insulator on the channel with PET-MAD, 10 runs (309 atoms): 754 to 1,871 s each on 16 vCPUs (AMD EPYC, Intel Xeon).", "r²SCAN relaxation of the stack in the DFT code, 10 runs (399 atoms): 412 to 1,159 s each on 16 vCPUs (AMD EPYC, Intel Xeon)."]}